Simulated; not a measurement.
{"formula": "MnFeNi6", "space_group": "P4/mmm", "property": "electric field gradients and quadrupole couplings", "method": {"name": "r²SCAN", "program": "our DFT code", "known_error": "In our tests on 74 crystals, none a known magnet or with a U, 83 quadrupole couplings lay typically 10% from the measured ones, but small ones can be far off, and in four salts with nearly degenerate d orbitals Fe's Mössbauer splittings were mostly 1.6 to 3 times too large."}, "notes": ["The gradients are for atoms at rest. Vzz is the tensor's principal value of largest size. A coupling is the size of eQVzz/h, for the isotope's tabulated quadrupole moment Q (Stone, IAEA, INDC(NDS)-0833, 2021). A site's number counts its element's sites in the structure's order.", "The gradients are those of the magnetic state, whose order, uneven filling of the orbitals or slight distortion can give a site a gradient or an asymmetry that the structure's symmetry forbids. Where it makes a site's atoms differ, the largest is given. An NQR line leaves out the hyperfine field of that order, which would split it.", "The remaining notes are on the crystal's structure and ground state.", "r²SCAN can give a metal moments that are too large, or that the real one lacks, and can choose the wrong order."], "caution": "Some of these results are doubtful; see the notes after them.", "values": {"sites": {"Mn": {"Vzz_1e21_V_per_m2": 0.08, "asymmetry": 0.0, "Vzz_axis": "along c", "isotope": "55Mn", "quadrupole_coupling_size_MHz": 0.667, "highest_NQR_line_MHz": 0.2}, "Fe": {"Vzz_1e21_V_per_m2": 0.03}, "Ni1": {"Vzz_1e21_V_per_m2": 1.9, "asymmetry": 0.0, "isotope": "61Ni", "quadrupole_coupling_size_MHz": 7.44, "highest_NQR_line_MHz": 3.72}, "Ni2": {"Vzz_1e21_V_per_m2": 1.02, "asymmetry": 0.0, "isotope": "61Ni", "quadrupole_coupling_size_MHz": 4.01, "highest_NQR_line_MHz": 2.01}, "Ni3": {"Vzz_1e21_V_per_m2": 1.46, "asymmetry": 0.09, "isotope": "61Ni", "quadrupole_coupling_size_MHz": 5.71, "highest_NQR_line_MHz": 2.86}}}, "structure": {"cell": {"a": 3.532, "c": 7.055}, "sites": [["Mn", "1a", 0, 0, 0], ["Fe", "1b", 0, 0, 0.5], ["Ni", "1c", 0.5, 0.5, 0], ["Ni", "1d", 0.5, 0.5, 0.5], ["Ni", "4i", 0, 0.5, 0.2549]], "relaxed_in": "r²SCAN", "starting_structure": "a guess, made by putting other elements into another crystal's structure, and relaxing or resizing it with learned potentials"}, "ground_state": {"method": "r²SCAN", "program": "our DFT code", "energy_above_hull_meV_per_atom": 0, "magnetic_order": "ferromagnetic"}, "notes_on_the_results": {"notes": ["At Mn, a coarser mesh of k-points changes the gradient by 8%.", "By Löwdin's projections, Mn's d orbitals hold 5.71 electrons, and dxy + dx²−y² − (dxz + dyz)/2 − dz² is 0.00, with z along the axis of Vzz. These counts move charge from anions to cations, so they compare only between sites with like neighbours, and to about 0.03 electron. A positive imbalance makes Vzz more positive, but uneven p orbitals, which aren't counted, often outweigh it.", "The gradient at Ni1, Ni2 and Ni3 is less sure than the known error says. In our repeats of gradients over 0.3 × 10²¹ V/m² that passed our other checks, our DFT code's and VASP's sizes differed by over a quarter at 17 of 48 sites of Ni and 12 of 44 of Ir, against 4% of all others.", "At Fe, Ni1, Ni2 and Ni3, a coarser mesh of k-points may change the gradient by up to a quarter, or by 0.04 × 10²¹ V/m² where it is small.", "At Fe the asymmetry comes out as 0.00. Only Vzz is given as a value, and it shows only that the gradient is near zero, since in a metal so small a one may be mostly the k-mesh's noise."]}, "run_times": {"this_property": ["Our DFT code, r²SCAN single point with electric field gradients, 2 runs (8 atoms, spin-polarised): 41 s (2,028 k-points) and 80 s (4,536 k-points) on 16 vCPUs (AMD EPYC).", "Our DFT code, r²SCAN single point (8 atoms, 968 k-points, spin-polarised): 47 s on 4 vCPUs (AMD EPYC).", "Together these used 35 vCPU-minutes."]}}